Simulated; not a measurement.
{"formula": "Au5In2Ga", "space_group": "P1", "property": "Bader charges", "method": {"name": "r²SCAN, with Bader's analysis of the density", "program": "our DFT code", "known_error": "In our tests on over 100 crystals, our DFT code's and VASP's mean charges of an element differed by 0.01 e in the median, and by about 0.3 e at most, in perchlorates, where our DFT code's match a calculation with all the electrons."}, "notes": ["Sites are numbered by element in the order of the structure's list, and are given only where an element's atoms differ by 0.05 e or more.", "A Bader charge is not an oxidation state: in a salt it's usually smaller, and in an alloy it also counts how the atoms share the space.", "Our own script averages the atoms' charges, and gives any maximum of the density on a bond between two like atoms of a non-metal or metalloid to those atoms.", "Electrons between the atoms, as in an electride, count as an atom's unless the density has a maximum there.", "The values leave out spin–orbit coupling."], "caution": "The crystal's structure or ground state is in some doubt; see the notes after the results.", "values": {"mean_charges_e": {"Au": -0.46, "In": 0.82, "Ga": 0.65}, "charges_of_unlike_sites_e": {"Au1": -0.5, "Au2": -0.3, "Au3": -0.47, "Au4": -0.59, "Au5": -0.43}, "mean_basin_volumes_Å3": {"Au": 21.5, "In": 17.5, "Ga": 14.2}}, "structure": {"cell": {"a": 5.34, "b": 5.416, "c": 6.435, "alpha": 110.84, "beta": 112.47, "gamma": 93.41}, "sites": [["Au", "1a", 0, 0, 0], ["Au", "1a", 0.0358, 0.23, 0.4816], ["Au", "1a", 0.2361, 0.8074, 0.6593], ["Au", "1a", 0.4027, 0.4167, -0.0072], ["Au", "1a", 0.6018, 0.1713, 0.6209], ["In", "1a", -0.0198, 0.5656, 0.1398], ["In", "1a", 0.652, 0.612, 0.5113], ["Ga", "1a", 0.5422, 0.9506, 0.1379]], "relaxed_in": "r²SCAN", "starting_structure": "a calculated one from the Alexandria database"}, "ground_state": {"method": "r²SCAN", "program": "our DFT code", "energy_above_hull_meV_per_atom": 43, "magnetic_order": "none"}, "notes_on_the_results": {"notes": ["The remaining notes are on the crystal's structure and ground state.", "The crystal's relaxation moved far from the starting structure."]}, "run_times": {"this_property": ["Our DFT code, r²SCAN single point with Bader charges (8 atoms, 640 k-points): 34 s on 16 vCPUs (AMD EPYC)."]}}